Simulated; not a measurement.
{"formula": "Ca5SnS6", "space_group": "C2/m", "property": "band gap", "method": {"name": "HSE06, without phonons or spin–orbit coupling, but for the values that name the coupling", "program": "dft", "known_error": "In our tests on 150 semiconductors to which it gave 1 to 4 eV, HSE06 missed the measured gap by 0.3 eV on average, and was up to about 1 eV too narrow in ionic ones."}, "notes": ["The change that spin–orbit coupling makes to the gap is from HSE06 made self-consistent with it.", "Coordinates of k are in the reciprocal axes of the conventional cell."], "values": {"band_gap_eV": 2.68, "gap_type": "indirect", "valence_top_at": "zone-boundary point k = (0, 0, 0.5)", "conduction_bottom_at": "zone-boundary point k = (0, 1, 0)", "least_direct_gap_eV": 2.99, "least_direct_gap_at": "zone-boundary point k = (0, 1, 0)", "band_gap_with_spin_orbit_eV": 2.67, "least_direct_gap_with_spin_orbit_eV": 2.98}, "structure": {"cell": {"a": 7.02, "b": 12.158, "c": 7.015, "beta": 109.49}, "sites": [["Ca", "2a", 0, 0, 0], ["Ca", "4g", 0, 0.3351, 0], ["Ca", "4h", 0, 0.1672, 0.5], ["Sn", "2d", 0, 0.5, 0.5], ["S", "4i", 0.2454, 0, 0.7534], ["S", "8j", 0.2462, 0.1694, 0.247]], "relaxed_in": "r²SCAN", "starting_structure": "a calculated one from the Alexandria database"}, "ground_state": {"method": "r²SCAN", "program": "dft", "energy_above_hull_meV_per_atom": 33, "band_gap_eV": 2.18, "band_gap_with_spin_orbit_eV": 2.18, "magnetic_order": "none"}, "run_times": {"this_property": ["HSE06 single point with band energies, 2 runs (12 atoms): 15 s (18 k-points, bands at 1 k-point) and 27 s (36 k-points, bands at 3 k-points) on 16 vCPUs (AMD EPYC).", "HSE06+SOC single point with band energies (12 atoms, 18 k-points, bands at 1 k-point): 87 s on 16 vCPUs (AMD EPYC).", "Together these used 34 vCPU-minutes."]}}